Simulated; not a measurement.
{"formula": "Au2Ga13", "space_group": "P-1", "property": "orbital make-up of the electronic states", "method": {"name": "r²SCAN, with Löwdin's projections of the states", "program": "our DFT code", "known_error": "In our tests on 61 crystals, our DFT code and VASP agreed within 0.05 eV on a centre and 1 point on a share nine times in ten, but another choice of orbitals often changes a share by 10 to 60% of itself, and typically moves a centre by 0.1 eV, or by 0.3 for an early metal's d and 0.7 for a metal's p."}, "notes": ["Our DFT code projects the states on free atoms' orbitals, made orthogonal by Löwdin's method, and our own script averages over energy, so counts and shares are approximate.", "A shell's centre is the mean energy of the middle 80% of its filled states, over all its element's atoms, and its marks are the means around their 10% and 90% points. Its count includes its share of the bonds, so a formally empty shell has one too.", "Energies are from the Fermi level, and states are counted down to −12 eV, or −17 for Ga 4s and Ga 4p. A shell may have gaps between its marks, so its centre is a mean and needn't be a level. Weight in a distant band can pull a mark far out, and the centre too.", "Densities of states are of both spins, and are converged to about 5%, except beside narrow peaks and in dips. Those at the Fermi level are averaged over about 0.1 eV, so beside a steep edge they take in its tail.", "The rest of the states lies in shells that aren't named, such as most elements' outer s, or in no orbital, as between the atoms. Most metals' empty p shells aren't projected on, so their neighbours' counts and shares take in part of that weight.", "These states are calculated without spin–orbit coupling, which would split Au 5d."], "caution": "The crystal's structure or ground state is in some doubt; see the notes after the results.", "values": {"filled_shells": {"Au 5d": {"electrons_per_atom": 9.5, "centre_eV": -5.59, "lower_mark_eV": -6.8, "upper_mark_eV": -3.8}, "Ga 4s": {"electrons_per_atom": 1.2, "centre_eV": -5.76, "lower_mark_eV": -10.0, "upper_mark_eV": -1.4}, "Ga 4p": {"electrons_per_atom": 1.9, "centre_eV": -4.06, "lower_mark_eV": -9.0, "upper_mark_eV": -0.6}}, "states_at_the_fermi_level_per_eV_per_atom": 0.35, "mean_states_per_eV_per_atom_in_ranges_from_the_fermi_level": {"−1.5 to 0 eV": 0.36, "−0.3 to 0 eV": 0.34, "0 to 0.3 eV": 0.33, "0 to 1.5 eV": 0.34}, "shares_at_the_fermi_level_percent": {"Ga 4p": 72, "Ga 4s": 20, "Au 5d": 3, "the rest": 5}, "states_at_the_fermi_level_per_eV_per_atom_of_its_element": {"Au 5d": 0.075, "Ga 4s": 0.081, "Ga 4p": 0.29}}, "structure": {"cell": {"a": 6.122, "b": 6.167, "c": 8.65, "alpha": 58.58, "beta": 85.39, "gamma": 81.36}, "sites": [["Au", "2i", 0.2059, 0.8173, 0.3648], ["Ga", "1a", 0, 0, 0], ["Ga", "2i", 0.0817, 0.4407, 0.6901], ["Ga", "2i", 0.1191, 0.313, 0.1566], ["Ga", "2i", 0.2079, 0.07, 0.5469], ["Ga", "2i", 0.3392, 0.6387, 0.885], ["Ga", "2i", 0.4352, 0.0718, 0.8389], ["Ga", "2i", 0.4681, 0.4232, 0.372]], "relaxed_in": "r²SCAN", "starting_structure": "a calculated one from the Alexandria database"}, "ground_state": {"method": "r²SCAN", "program": "our DFT code", "energy_above_hull_meV_per_atom": 103, "magnetic_order": "none"}, "notes_on_the_results": {"notes": ["Within 1.5 eV of the Fermi level the density of states, per eV and atom and averaged over about 0.1 eV, is highest (0.39) at −0.75 eV. Within 1.5 eV of the Fermi level it is lowest (0.31) at +0.25 eV.", "The remaining notes are on the crystal's structure and ground state.", "The crystal's relaxation moved far from the starting structure."]}, "run_times": {"this_property": ["Our DFT code, r²SCAN single point with density of states (15 atoms, 180 k-points, 1,089-point k-mesh for the density of states): 3.8 min on 16 vCPUs (Intel Xeon)."]}}